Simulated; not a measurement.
{"formula": "Mg9V10O24", "space_group": "P-1", "property": "effective masses", "method": {"name": "r²SCAN+U without spin–orbit coupling or phonons, as the bare bands' conductivity masses, averaged over each edge's carriers at 300 K", "program": "The DFT code and BoltzTraP2 26.3.1"}, "notes": ["A carrier's mass is the harmonic mean over directions.", "The distance to the next band is the least at one k-point, among the states within 0.1 eV of the edge.", "A density-of-states mass is that of one band with both spins which would hold as many carriers.", "The moments are held in their order, which a real crystal may have lost at 300 K. Another order, even of nearly the same energy, can halve or double a heavy mass.", "Values are capped at 50 mₑ. A heavier mass is only rough, and the interpolation's noise can make it far too light.", "These masses can depend strongly on the U, and with the same U two codes differed by a quarter in one of our tests. Real carriers in such a crystal may hop as small polarons, which are left out.", "Coordinates of k are in the reciprocal axes of the conventional cell.", "The remaining notes are on the crystal's structure and ground state.", "In our tests on oxides, the gap in r²SCAN with a U missed measured ones by 0.5 eV on average, and was about as often too wide as too narrow.", "r²SCAN+U can choose the wrong magnetic order, or give one to a crystal that really has none.", "With a U, an order of the d orbitals can distort a crystal far more than it really does."], "caution": "Some of these results are doubtful; see the notes after them.", "structure": {"cell": {"a": 5.892, "b": 5.907, "c": 15.024, "alpha": 89.11, "beta": 89.5, "gamma": 60.28}, "sites": [["Mg", "1a", 0, 0, 0], ["Mg", "1c", 0, 0.5, 0], ["Mg", "1d", 0.5, 0, 0], ["Mg", "2i", 0.1678, 0.6664, 0.5418], ["Mg", "2i", 0.1722, 0.6604, 0.7995], ["Mg", "2i", 0.4927, 0.0019, 0.8464], ["V", "1e", 0.5, 0.5, 0], ["V", "1f", 0.5, 0, 0.5], ["V", "2i", 0.1607, 0.6729, 0.1647], ["V", "2i", 0.1672, 0.1667, 0.6627], ["V", "2i", 0.3234, 0.835, 0.3376], ["V", "2i", 0.3262, 0.3466, 0.3373], ["O", "2i", 0.0019, 0.4702, 0.7473], ["O", "2i", 0.0085, 0.9808, 0.2569], ["O", "2i", 0.1604, 0.1708, 0.9158], ["O", "2i", 0.1714, 0.6626, 0.4107], ["O", "2i", 0.1777, 0.6641, 0.9301], ["O", "2i", 0.1929, 0.1593, 0.4179], ["O", "2i", 0.3342, 0.8313, 0.0842], ["O", "2i", 0.3382, 0.3307, 0.0798], ["O", "2i", 0.3394, 0.8537, 0.5844], ["O", "2i", 0.3498, 0.3097, 0.5879], ["O", "2i", 0.4641, 0.5144, 0.252], ["O", "2i", 0.4829, 0.0134, 0.2747]], "relaxed_in": "r²SCAN+U (U = 1 eV on V)", "starting_structure": "a calculated one from the Materials Project"}, "values": {"electron_mass_mₑ": 5.6, "electron_masses_by_direction_mₑ": {"at 3° from a": 2.1, "at 23° from the normal to the ac plane": 22, "at 9° from [1−1−1]": "over 50"}, "electron_density_of_states_mass_mₑ": 6.7, "effective_density_of_conduction_states_at_300_K_per_cm3": 4.3e+20, "conduction_bottom_at": "near k = (0.01, 0.38, 0.45)", "distance_to_the_next_conduction_band_of_its_spin_eV": 0.0, "distance_to_the_conduction_bottom_of_the_other_spin_eV": 0.04, "hole_mass_mₑ": 12, "hole_masses_by_direction_mₑ": {"along [1−10]": 4.0, "along [110]": "over 50", "along c": "over 50"}, "hole_density_of_states_mass_mₑ": 7.2, "effective_density_of_valence_states_at_300_K_per_cm3": 4.8e+20, "valence_top_at": "zone-boundary point k = (0, 0.5, 0.5)", "distance_to_the_next_valence_band_of_its_spin_eV": 0.4, "distance_to_the_valence_top_of_the_other_spin_eV": 0.59}, "ground_state": {"method": "r²SCAN+U", "program": "dft", "energy_above_hull_meV_per_atom": 87, "magnetic_order": "ferrimagnetic"}, "notes_on_the_results": {"notes": ["The conduction band comes within 0.02 eV of its bottom at the zone-boundary point k = (0, 0.5, 0) too.", "Electrons, whose edge lies at a point near k = (0.01, 0.38, 0.45): 2.09 mₑ at 3° from a, 21.6 at 23° from the normal to the ac plane and 70 at 9° from [1−1−1], with a harmonic mean of 5.56. Their band comes within 0.02 eV of that edge at the zone-boundary point k = (0, 0.5, 0), where the gap counts as direct. Their density-of-states mass, that of one band with both spins which would hold as many carriers as all their valleys do, is 6.69 mₑ. At the edge's own wavevector, the next band of its spin lies 0.04 eV higher. Among the states within 0.1 eV of the edge, that vertical distance falls to zero. The other spin's edge lies about 0.04 eV higher.", "The valence band comes within 0.02 eV of its top at the zone-boundary point k = (0, 0.5, 0) too.", "Holes, whose edge lies at the zone-boundary point k = (0, 0.5, 0.5): 4.00 mₑ along [1−10], 250 along [110] and over 100000 along c, with a harmonic mean of 11.8. Their band comes within 0.02 eV of that edge at the zone-boundary point k = (0, 0.5, 0), where the gap counts as direct. Their density-of-states mass, that of one band with both spins which would hold as many carriers as all their valleys do, is 7.18 mₑ. At the edge's own wavevector, the next band of its spin lies 0.51 eV lower. Among the states within 0.1 eV of the edge, that vertical distance falls to about 0.40 eV. The other spin's edge lies about 0.59 eV lower.", "HSE06 puts the conduction bottom at Γ, so the electrons' masses may differ from these.", "The gap of these bands, 0.72 eV, is well under HSE06's, 2.22, but HSE06 can overstate the gaps of such compounds, so either may be the nearer.", "The remaining notes are on the crystal's structure and ground state.", "The crystal's relaxation began in space group C2/m with 43 atoms in the primitive cell, and didn't keep that symmetry.", "Against the structure on which the magnetic orders were first compared, the lowest one's relaxation strains the crystal by up to 1.2% and shifts atoms by up to 0.08 Å."], "on_the_method": {"known_error": "We have no test on magnets or on bands as narrow as its electrons' and holes', whose masses depend strongly on the functional and the U, and whose real carriers often hop as small polarons."}}, "run_times": {"this_property": ["r²SCAN+U single point with band energies, 6 runs (43 atoms, 112 k-points, spin-polarised): from 65 s (bands at 2 k-points) to 4.2 min (bands at 320 k-points) on 16 vCPUs (AMD EPYC), summing to 16 min.", "BoltzTraP2, band interpolation and Boltzmann transport (43 atoms, 10 bands, 401 irreducible k-points): 10 s on 4 vCPUs (Intel Xeon).", "Together these used 4.2 vCPU-hours."]}}